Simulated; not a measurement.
{"material": "Pmmn Cu₃Sn(001) on Cmcm CrB(111)", "family": "joints between two conductors", "design": {"substrate": "CrB", "film": "Cu3Sn", "fit": 1}, "method": "One abrupt interface between two stoichiometric slabs in vacuum, at 0 K, with the film strained to the substrate. Indices are on the axes of each space group's standard setting. Each crystal was relaxed beforehand in r²SCAN+rVV10 in VASP. The learned potential PET-MAD ranked its faces and endings, and with D3 chose the arrangement, and but for magnetic metals and some other magnets set the film's thinning and inner displacements and each slab's far face, which DFT holds as they are. r²SCAN+rVV10 in our DFT code (PAW, 480 eV, dipole correction) relaxed up to 6 Å on each side of the interface, and the same atoms of each slab alone, for up to three pairs of endings. The values are those of the pair with the highest work of separation less the cost of its two cuts, which is the potential's less what the bare slabs gain in DFT.", "check_against_measurements": {"summary": "The works were compared with published values for 30 pairs. The 6 pairs of solid elements, whose values rest on estimated surface energies, were 0.27 J/m² off (root mean square), but the 24 of a metal on a carbide, nitride or boride, mostly measured as liquid drops and then raised by 28% (the median by which the solid metals' calculated surface energies exceed their liquids' measured surface tensions), were 1.3 J/m² too high on average, and their differences hardly beat predicting none (1.15 against 1.26 J/m²). The work functions of 41 faces, nearly all of elements, were 0.31 eV off, and 0.11 eV too low on average. Works between other compounds, and the distance, are unchecked. About a fifth of the library was added after this comparison: most of its magnets, ordered alloys and semimetals, every crystal of over 24 atoms, and those with Pr, Nd or a noble gas.", "properties": {"work of separation": {"bar": "missed, with an error in a change of 1.18 J/m², against a bar of 0.45 and 1.44 for predicting no change", "least_change_taken_as_resolved": "1.45 J/m²"}, "contact potential": {"bar": "missed, with an error in a change of 0.41 eV, against a bar of 0.30 and 0.82 for predicting no change", "least_change_taken_as_resolved": "0.45 eV"}}}, "warnings": ["Nothing tests how far the two crystals would react in time, or whether this interface could be grown. Other faces, endings or oxygen contents can give very different values."], "caution": "Some of these results are doubtful; see the notes after them.", "substrate": {"formula": "CrB", "space_group": "Cmcm", "lattice_lengths_A": [2.905, 7.79, 2.899], "face": "(111)", "cells_in_the_ending": 1, "outer_planes_before_relaxing": "CrB, CrB at 0.7 Å, CrB at 2.1 Å, CrB at 2.6 Å", "on_the_relaxed_bare_face": "each element's outermost atom lies at a depth of 0.0 Å for B and 0.3 Å for Cr", "bare_work_function_eV": 5.12}, "film": {"formula": "Cu3Sn", "space_group": "Pmmn", "lattice_lengths_A": [4.282, 5.459, 4.757], "face": "(001)", "cells_in_the_ending": 1, "outer_planes_before_relaxing": "CuSn, Cu₂ at 0.9 Å, Cu₂ at 2.4 Å", "on_the_relaxed_bare_face": "each element's outermost atom lies at a depth of 0.0 Å for Sn and 0.5 Å for Cu", "note": "The lattice lengths are the unstrained crystal's, and the bare levels the strained film's.", "bare_work_function_eV": 4.69}, "fit": "3 cells of Cu₃Sn(001) on 4 of CrB(111), with [100] along [1-10], in 66.1 Å² and 168 atoms; the film is strained by −2.6% and −3.2% in the plane and +3.7% along its normal", "values": {"work_of_separation_J_per_m2": 2.31, "shortest_distance_across_A": 2.04, "contact_potential_eV": -0.44}, "standard_errors": {}, "definitions": {"work_of_separation_J_per_m2": "The energy to part the interface into two relaxed slabs, with the film still strained.", "shortest_distance_across_A": "The shortest distance between an atom of the substrate and one of the film.", "contact_potential_eV": "The film's work function less the substrate's, on the bare faces that join."}, "search": ["the learned potential PET-MAD, with D3's dispersion, relaxed 32 placings, and has a work of separation of 2.59 J/m² for this one", "CrB ends, before relaxing and in one cell of its face, in CrB, CrB at 0.7 Å, CrB at 2.1 Å, CrB at 2.6 Å", "Cu₃Sn ends, before relaxing and in one cell of its face, in CuSn, Cu₂ at 0.9 Å, Cu₂ at 2.4 Å"], "other_endings": [], "bonding": "shortest distance across 2.04 Å (Cu–B, the film's atom first); contacts within 1.17 times their covalent radii and 0.7 Å of both atoms' shortest: Cu–B 13.6 per nm² at 2.04–2.53 Å, Cu–Cr 15.1 per nm² at 2.51–2.79 Å, Sn–B 3.0 per nm² at 2.53–2.55 Å, Sn–Cr 9.1 per nm² at 2.63–3.07 Å", "structure": {"cell_A": [[-1.028, 4.028, 0.0], [-15.386, -4.028, 0.0], [0.0, 0.0, 40.32]], "symbols": "B Cr Cr B B Cr Cr B B Cr Cr B B Cr Cr B B Cr Cr B B Cr Cr B B Cr Cr B B Cr Cr B B Cr Cr B B Cr Cr B B Cr Cr B B Cr Cr B B Cr Cr B B Cr Cr B B Cr Cr B B Cr Cr B B Cr Cr B B Cr Cr B B Cr Cr B B Cr Cr B B Cr Cr B B Cr Cr B B Cr Cr B B Cr Cr B Sn Cu Cu Cu Cu Cu Cu Sn Sn Cu Cu Cu Cu Cu Cu Sn Sn Cu Cu Cu Cu Cu Cu Sn Sn Cu Cu Cu Cu Cu Cu Sn Sn Cu Cu Cu Cu Cu Cu Sn Sn Cu Cu Cu Cu Cu Cu Sn Sn Cu Cu Cu Cu Cu Cu Sn Sn Cu Cu Cu Cu Cu Cu Sn Sn Cu Cu Cu Cu Cu Cu Sn", "substrate_atoms": 96, "positions_from_the_learned_potential_A": [[-10.78, -0.69, 7.29], [-8.77, -0.15, 7.61], [-10.81, 1.39, 7.89], [-7.73, -1.98, 7.76], [-8.71, -1.34, 9.25], [-10.79, -0.7, 9.45], [-8.73, 0.85, 9.77], [-9.76, -2.55, 9.97], [-10.78, -1.84, 11.23], [-8.73, -1.23, 11.38], [-10.78, 0.34, 11.78], [-8.73, 0.95, 11.94], [-9.76, 1.67, 13.2], [-10.78, -1.76, 13.35], [-8.73, -0.17, 13.78], [-10.78, 0.43, 13.92], [-11.81, 1.14, 15.16], [-8.73, -2.27, 15.37], [-10.77, -0.7, 15.72], [-8.73, -0.09, 15.94], [-9.78, 0.62, 17.23], [-10.81, -2.79, 17.25], [-8.74, -1.22, 17.7], [-10.84, -0.71, 17.8], [-6.68, -0.69, 7.29], [-4.67, -0.15, 7.61], [-6.71, 1.39, 7.89], [-4.65, 2.05, 7.76], [-5.64, 2.69, 9.25], [-6.69, -0.7, 9.45], [-4.62, 0.85, 9.77], [-6.68, 1.47, 9.97], [-7.7, 2.19, 11.23], [-5.65, 2.8, 11.38], [-6.68, 0.34, 11.78], [-4.63, 0.95, 11.94], [-5.65, 1.67, 13.2], [-7.7, 2.27, 13.35], [-4.63, -0.18, 13.77], [-6.68, 0.43, 13.94], [-7.71, 1.16, 15.2], [-5.66, 1.77, 15.36], [-6.68, -0.68, 15.77], [-4.64, -0.07, 15.89], [-5.65, 0.65, 17.22], [-7.7, 1.29, 17.32], [-4.56, -1.16, 17.63], [-6.65, -0.63, 17.93], [-3.6, 3.34, 7.29], [-1.59, 3.88, 7.61], [-2.6, 1.39, 7.89], [-0.55, 2.05, 7.76], [-1.53, 2.69, 9.25], [-3.61, 3.32, 9.45], [-0.52, 0.85, 9.77], [-2.58, 1.47, 9.97], [-3.6, 2.19, 11.23], [-1.55, 2.8, 11.38], [-2.58, 0.34, 11.78], [-0.52, 0.95, 11.94], [-1.55, 1.67, 13.2], [-3.6, 2.27, 13.35], [-1.55, 3.84, 13.74], [-2.58, 0.42, 13.91], [-3.6, 1.15, 15.17], [-1.55, 1.74, 15.32], [-3.6, 3.33, 15.71], [-0.52, -0.1, 15.86], [-1.52, 0.57, 17.18], [-3.56, 1.25, 17.26], [-1.52, 2.73, 17.53], [-2.55, -0.65, 17.84], [-14.89, -0.69, 7.29], [-12.88, -0.15, 7.61], [-13.89, -2.64, 7.89], [-11.83, -1.98, 7.76], [-12.81, -1.34, 9.25], [-14.89, -0.7, 9.45], [-12.83, 0.85, 9.77], [-13.86, -2.55, 9.97], [-14.88, -1.84, 11.23], [-12.83, -1.23, 11.38], [-14.89, 0.34, 11.78], [-11.81, -3.08, 11.94], [-12.83, -2.36, 13.2], [-14.88, -1.76, 13.35], [-12.83, -0.18, 13.75], [-13.86, -3.61, 13.9], [-14.88, -2.89, 15.15], [-12.84, -2.29, 15.31], [-14.88, -0.71, 15.69], [-12.84, -0.1, 15.87], [-13.87, 0.56, 17.2], [-14.86, -2.79, 17.24], [-12.84, -1.3, 17.55], [-14.9, -0.69, 17.81], [-14.58, -3.18, 33.03], [-12.01, -2.52, 32.61], [-11.27, -0.17, 31.99], [-13.78, -0.83, 31.99], [-10.7, -2.17, 30.49], [-13.33, -2.86, 30.5], [-15.09, -1.17, 29.84], [-12.53, -0.5, 29.52], [-14.58, -3.18, 28.07], [-12.02, -2.51, 27.79], [-11.27, -0.17, 27.09], [-13.79, -0.83, 27.09], [-10.72, -2.17, 25.59], [-13.32, -2.85, 25.59], [-15.08, -1.16, 24.94], [-12.55, -0.49, 24.39], [-14.65, -3.19, 23.3], [-12.07, -2.44, 21.99], [-11.21, -0.09, 21.69], [-13.95, -0.84, 22.07], [-11.03, -1.64, 19.65], [-14.55, -3.19, 20.85], [-15.46, -1.28, 19.67], [-13.16, 0.12, 19.73], [-9.45, -1.84, 33.03], [-6.88, -1.17, 32.61], [-6.14, 1.17, 31.99], [-8.65, 0.51, 31.99], [-5.57, -0.83, 30.49], [-8.21, -1.51, 30.5], [-9.97, 0.17, 29.84], [-7.4, 0.84, 29.52], [-9.45, -1.84, 28.07], [-6.89, -1.17, 27.79], [-6.14, 1.18, 27.09], [-8.66, 0.51, 27.09], [-5.59, -0.83, 25.59], [-8.19, -1.51, 25.59], [-9.96, 0.18, 24.93], [-7.36, 0.86, 24.52], [-9.7, -1.9, 23.24], [-6.89, -1.21, 22.39], [-6.06, 1.15, 21.76], [-8.8, 0.45, 22.4], [-5.99, -1.37, 19.84], [-8.85, -1.77, 20.9], [-10.3, 0.64, 19.25], [-7.9, 0.34, 19.97], [-4.32, -0.5, 33.03], [-1.76, 0.17, 32.61], [-1.01, 2.51, 31.99], [-3.53, 1.86, 31.99], [-0.44, 0.52, 30.49], [-3.08, -0.17, 30.5], [-4.84, 1.52, 29.84], [-2.27, 2.19, 29.52], [-4.32, -0.5, 28.07], [-1.76, 0.17, 27.79], [-1.01, 2.52, 27.09], [-3.54, 1.86, 27.09], [-0.46, 0.51, 25.59], [-3.06, -0.17, 25.59], [-4.79, 1.53, 24.9], [-2.24, 2.2, 24.52], [-4.42, -0.53, 23.19], [-1.71, 0.17, 21.68], [-0.98, 2.5, 22.04], [-3.6, 1.83, 22.32], [-0.98, 0.49, 19.22], [-3.89, -0.49, 20.66], [-5.31, 0.94, 19.26], [-2.91, 2.07, 19.88]], "relaxed_positions_A": [[-10.78, -0.69, 7.29], [-8.77, -0.15, 7.61], [-10.81, 1.39, 7.89], [-7.73, -1.98, 7.76], [-8.71, -1.34, 9.25], [-10.79, -0.7, 9.45], [-8.73, 0.85, 9.77], [-9.76, -2.55, 9.97], [-10.78, -1.84, 11.23], [-8.73, -1.23, 11.38], [-10.78, 0.34, 11.78], [-8.73, 0.95, 11.94], [-9.76, 1.67, 13.2], [-10.78, -1.76, 13.35], [-8.74, -0.17, 13.8], [-10.78, 0.43, 13.94], [-11.81, 1.15, 15.18], [-8.73, -2.27, 15.38], [-10.77, -0.7, 15.73], [-8.73, -0.09, 15.97], [-9.77, 0.61, 17.27], [-10.8, -2.8, 17.28], [-8.74, -1.23, 17.72], [-10.83, -0.69, 17.83], [-6.68, -0.69, 7.29], [-4.67, -0.15, 7.61], [-6.71, 1.39, 7.89], [-4.65, 2.05, 7.76], [-5.64, 2.69, 9.25], [-6.69, -0.7, 9.45], [-4.62, 0.85, 9.77], [-6.68, 1.47, 9.97], [-7.7, 2.19, 11.23], [-5.65, 2.8, 11.38], [-6.68, 0.34, 11.78], [-4.63, 0.95, 11.94], [-5.65, 1.67, 13.2], [-7.7, 2.27, 13.35], [-4.64, -0.17, 13.79], [-6.69, 0.43, 13.95], [-7.71, 1.16, 15.22], [-5.66, 1.76, 15.38], [-6.67, -0.69, 15.77], [-4.63, -0.07, 15.91], [-5.63, 0.62, 17.27], [-7.68, 1.25, 17.34], [-4.56, -1.2, 17.63], [-6.65, -0.66, 17.94], [-3.6, 3.34, 7.29], [-1.59, 3.88, 7.61], [-2.6, 1.39, 7.89], [-0.55, 2.05, 7.76], [-1.53, 2.69, 9.25], [-3.61, 3.32, 9.45], [-0.52, 0.85, 9.77], [-2.58, 1.47, 9.97], [-3.6, 2.19, 11.23], [-1.55, 2.8, 11.38], [-2.58, 0.34, 11.78], [-0.52, 0.95, 11.94], [-1.55, 1.67, 13.2], [-3.6, 2.27, 13.35], [-1.56, 3.85, 13.77], [-2.58, 0.43, 13.92], [-3.6, 1.16, 15.18], [-1.55, 1.74, 15.34], [-3.59, 3.33, 15.71], [-0.52, -0.1, 15.89], [-1.52, 0.57, 17.24], [-3.55, 1.23, 17.28], [-1.53, 2.74, 17.57], [-2.56, -0.66, 17.86], [-14.89, -0.69, 7.29], [-12.88, -0.15, 7.61], [-13.89, -2.64, 7.89], [-11.83, -1.98, 7.76], [-12.81, -1.34, 9.25], [-14.89, -0.7, 9.45], [-12.83, 0.85, 9.77], [-13.86, -2.55, 9.97], [-14.88, -1.84, 11.23], [-12.83, -1.23, 11.38], [-14.89, 0.34, 11.78], [-11.81, -3.08, 11.94], [-12.83, -2.36, 13.2], [-14.88, -1.76, 13.35], [-12.83, -0.18, 13.77], [-13.86, -3.61, 13.92], [-14.88, -2.89, 15.16], [-12.84, -2.29, 15.34], [-14.88, -0.71, 15.71], [-12.85, -0.09, 15.9], [-13.87, 0.57, 17.25], [-14.84, -2.79, 17.24], [-12.84, -1.29, 17.56], [-14.9, -0.67, 17.86], [-14.57, -3.2, 33.15], [-12.01, -2.53, 32.73], [-11.26, -0.19, 32.12], [-13.78, -0.84, 32.12], [-10.69, -2.18, 30.62], [-13.33, -2.87, 30.62], [-15.09, -1.18, 29.97], [-12.52, -0.51, 29.64], [-14.58, -3.2, 28.19], [-12.01, -2.53, 27.92], [-11.26, -0.18, 27.22], [-13.79, -0.84, 27.22], [-10.71, -2.19, 25.72], [-13.31, -2.86, 25.72], [-15.07, -1.18, 25.09], [-12.54, -0.5, 24.45], [-14.65, -3.21, 23.42], [-12.04, -2.42, 22.02], [-11.16, -0.08, 21.73], [-13.94, -0.84, 22.14], [-11.05, -1.66, 19.65], [-14.46, -3.15, 20.96], [-15.43, -1.27, 19.74], [-13.11, 0.06, 19.81], [-9.44, -1.85, 33.15], [-6.88, -1.19, 32.73], [-6.14, 1.16, 32.12], [-8.65, 0.5, 32.12], [-5.56, -0.84, 30.62], [-8.2, -1.53, 30.62], [-9.96, 0.16, 29.97], [-7.39, 0.83, 29.64], [-9.45, -1.85, 28.19], [-6.88, -1.18, 27.92], [-6.13, 1.16, 27.22], [-8.66, 0.5, 27.22], [-5.58, -0.84, 25.72], [-8.19, -1.52, 25.72], [-9.95, 0.16, 25.06], [-7.36, 0.84, 24.55], [-9.65, -1.89, 23.38], [-6.86, -1.2, 22.29], [-6.04, 1.15, 21.79], [-8.78, 0.48, 22.41], [-5.95, -1.42, 19.8], [-9.0, -1.73, 20.99], [-10.29, 0.65, 19.32], [-7.87, 0.29, 19.96], [-4.32, -0.51, 33.15], [-1.75, 0.16, 32.73], [-1.01, 2.5, 32.12], [-3.52, 1.84, 32.12], [-0.44, 0.5, 30.62], [-3.07, -0.19, 30.62], [-4.83, 1.5, 29.97], [-2.27, 2.17, 29.64], [-4.32, -0.51, 28.19], [-1.75, 0.16, 27.92], [-1.0, 2.51, 27.22], [-3.53, 1.84, 27.22], [-0.45, 0.5, 25.72], [-3.06, -0.18, 25.72], [-4.79, 1.52, 25.05], [-2.24, 2.18, 24.58], [-4.42, -0.54, 23.32], [-1.69, 0.16, 21.67], [-0.97, 2.48, 22.1], [-3.58, 1.82, 22.36], [-0.86, 0.5, 19.3], [-3.93, -0.57, 20.79], [-5.24, 0.91, 19.32], [-2.87, 2.06, 19.9]], "largest_force_eV_per_A": 0.021}, "notes_on_the_results": {"warnings": ["The joined cell has rearranged, moving an atom of Cu in Cu₃Sn by 1.5 Å, and another search could end elsewhere."]}, "run_times": ["structure search with the learned potential PET-MAD and D3 (168 atoms): 252 s on 16 vCPUs (AMD EPYC).", "r²SCAN+rVV10 relaxation of a slab in our DFT code, 3 runs (72 to 168 atoms): 92 to 586 s each on 16 vCPUs (AMD EPYC).", "r²SCAN+rVV10 single point of a slab in our DFT code, 3 runs (72 to 168 atoms): 78 to 367 s each on 16 vCPUs (AMD EPYC)."]}